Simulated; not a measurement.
{"formula": "CaZrO3", "space_group": "Pnma", "property": "relaxed structure and ground state", "method": {"name": "optB88-vdW", "program": "VASP 6.6.1", "in_general": "The crystal is relaxed with density functional theory in VASP, a plane-wave PAW code, using optB88-vdW, a nonlocal van der Waals functional, with spin. DFT starts from a learned potential's guess (PET-MAD or PET-OMat) where that lies near the starting structure, and from the starting structure too where the guess goes far. A few collinear magnetic orders are tried wherever a moment survives, and the relaxation keeps the starting symmetry unless such an order lowers it. All this is at 0 K, for perfectly ordered crystals, without zero-point energy, spin–orbit coupling or a Hubbard U. VASP gives the energies, forces and stresses, and our own optimiser moves the atoms and the cell, with the stress corrected for the finite cutoff."}, "values": {"volume_Å3_per_atom": 12.98, "density_g_per_cm3": 4.59, "formation_energy_eV_per_atom": -3.629, "band_gap_eV": 4.06, "least_direct_gap_eV": 4.06, "magnetic_order": "none"}, "structure": {"cell": {"a": 5.786, "b": 8.03, "c": 5.586}, "sites": [["Ca", "4c", 0.0522, 0.25, 0.4862], ["Zr", "4a", 0, 0, 0], ["O", "4c", 0.4575, 0.25, 0.6096], ["O", "8d", 0.1993, 0.5581, 0.6964]], "relaxed_in": "optB88-vdW", "starting_structure": "a measured one from the Crystallography Open Database", "before_relaxation": {"space_group": "Pnma", "cell": {"a": 5.759, "b": 8.007, "c": 5.583}, "sites": [["Ca", "4c", 0.0495, 0.25, 0.4878], ["Zr", "4a", 0, 0, 0], ["O", "4c", 0.4599, 0.25, 0.6044], ["O", "8d", 0.2, 0.5554, 0.6976]]}}, "measured": ["Measured at an unlisted temperature: a = 5.759 Å, b = 8.007 Å and c = 5.583 Å (Levin et al., Journal of Solid State Chemistry 175, 170, 2003; COD 1532747). The relaxed volume is 0.8% larger. In the measured cell, the relaxed fractional coordinates put every atom within 0.04 Å of its measured place."], "notes_on_the_results": {"notes": ["Relaxed CaZrO₃: space group Pnma, 20 atoms in the primitive cell, 12.98 Å³ per atom, 4.59 g/cm³", "Neighbours: Ca has 8 O at 2.32 to 2.87 Å [1 more O at 3.37 Å]. Zr has 6 O (2 at 2.10 and 4 at 2.11 Å) [ZrO₆ octahedron]. O1 has 2 Zr at 2.11 Å and 2 Ca at 2.32 and 2.44 Å. O2 has 2 Zr at 2.10 and 2.11 Å (145° apart) and 3 Ca (1 at 2.35, 1 at 2.66 and 1 at 2.87 Å). The shortest Ca–Zr distance is 3.28 Å and Ca–Ca 3.92 Å.", "Formation energy: −3.629 eV per atom, from fcc Ca (space group Fm-3m), hcp Zr (space group P6_3/mmc) and O₂ molecules.", "Magnetism: no moments survive from a start with parallel spins.", "Band gap (optB88-vdW): 4.06 eV, direct, at Γ."]}, "run_times": {"this_calculation": ["VASP, optB88-vdW single point, 2 runs (20 atoms): 71 s (90 k-points) and 81 s (24 k-points, spin-polarised, light settings) on 32 vCPUs (AMD EPYC).", "The learned potential PET-OMat, finite-difference Hessian to precondition DFT's relaxation (20 atoms): 10 s on 4 vCPUs (Intel Xeon).", "VASP, optB88-vdW relaxation (20 atoms, 24 k-points, 3 steps): 2.3 min on 32 vCPUs (AMD EPYC).", "VASP, optB88-vdW single point with band energies (20 atoms, 36 k-points, bands at 97 k-points): 2.6 min on 32 vCPUs (AMD EPYC).", "Together these used 3.9 vCPU-hours."]}}